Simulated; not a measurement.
{"formula": "BaLaAlSe4", "space_group": "P2_1/m", "property": "orbital make-up of the electronic states", "method": {"name": "r²SCAN+rVV10, with Löwdin's projections of the states", "program": "our DFT code", "known_error": "In our tests on 61 crystals, our DFT code and VASP agreed within 0.05 eV on a centre and 1 point on a share nine times in ten, but another choice of orbitals often changes a share by 10 to 60% of itself, and typically moves a centre by 0.1 eV, or by 0.3 for an early metal's d and 0.7 for a metal's p."}, "notes": ["Our DFT code projects the states on free atoms' orbitals, made orthogonal by Löwdin's method, and our own script averages over energy, so counts and shares are approximate.", "A shell's centre is the mean energy of the middle 80% of its filled states, over all its element's atoms, and its marks are the means around their 10% and 90% points. Its count includes its share of the bonds, so a formally empty shell has one too.", "Energies are from the valence-band top, and states are counted down to −12 eV, or −17 for Ba 5p, La 5d, Al 3p and Se 4p. A shell may have gaps between its marks, so its centre is a mean and needn't be a level. Weight in a distant band can pull a mark far out, and the centre too.", "The shares of the highest filled and the lowest empty state are means over any states that are degenerate with them. Those within 0.3 eV can differ, since a flatter band nearby can outweigh that state.", "The rest of the states lies in shells that aren't named, such as most elements' outer s, or in no orbital, as between the atoms. Most metals' empty p shells aren't projected on, so their neighbours' counts and shares take in part of that weight.", "The empty d shell of Ba is projected on for the shares, and not for the counts.", "The d shells of Ba and La are wide enough to take in part of the neighbours' states, so their weight in the filled states can be too high.", "The f shell of La is empty in the free atom, so its count is mixed in from other states, and its weight in the filled states depends much on the projection.", "r²SCAN puts the empty f levels of La too low, so their share of the lowest empty states can be too high.", "These states are calculated without spin–orbit coupling, which would split Ba 5p and Se 4p.", "The remaining notes are on the crystal's structure and ground state.", "The gap in r²SCAN+rVV10 is typically 20 to 30% too narrow, by our tests."], "values": {"filled_shells": {"Ba 5p": {"electrons_per_atom": 6.0, "centre_eV": -12.92, "lower_mark_eV": -13.4, "upper_mark_eV": -11.9}, "La 5d": {"electrons_per_atom": 1.7, "centre_eV": null, "lower_mark_eV": null, "upper_mark_eV": -1.2}, "La 4f": {"electrons_per_atom": 0.2, "centre_eV": -1.47, "lower_mark_eV": -3.3, "upper_mark_eV": -0.7}, "Al 3p": {"electrons_per_atom": 1.8, "centre_eV": null, "lower_mark_eV": null, "upper_mark_eV": -2.2}, "Se 4p": {"electrons_per_atom": 4.9, "centre_eV": -2.1, "lower_mark_eV": -4.0, "upper_mark_eV": -0.9}}, "shares_within_0.3_eV_of_the_valence_band_top_percent": {"Se 4p": 93, "La 5d": 2, "La 4f": 1, "Ba 5d": 1, "Al 3p": 1, "the rest": 3}, "shares_within_0.3_eV_of_the_conduction_band_bottom_percent": {"La 5d": 51, "Ba 5d": 28, "Se 4p": 7, "La 4f": 4, "Al 3p": 2, "the rest": 8}, "shares_of_the_highest_filled_state_percent": {"Se 4p": 95, "La 5d": 2, "Ba 5d": 1, "the rest": 2}, "shares_of_the_lowest_empty_state_percent": {"La 5d": 52, "Ba 5d": 31, "Se 4p": 5, "Al 3p": 2, "La 4f": 1, "the rest": 8}}, "structure": {"cell": {"a": 6.908, "b": 6.964, "c": 8.811, "beta": 107.99}, "sites": [["Ba", "2e", 0.241, 0.25, 0.4353], ["La", "2e", 0.2715, 0.25, 0.9454], ["Al", "2e", 0.7236, 0.25, 0.8129], ["Se", "2e", 0.9174, 0.25, 0.6347], ["Se", "2e", 0.9217, 0.25, 0.0836], ["Se", "4f", 0.4904, 0.5088, 0.764]], "relaxed_in": "r²SCAN+rVV10", "starting_structure": "a calculated one from the Alexandria database"}, "ground_state": {"method": "r²SCAN+rVV10", "program": "our DFT code", "energy_above_hull_meV_per_atom": 8, "magnetic_order": "none"}, "notes_on_the_results": {"notes": ["Part of La 5d lies far down, among the s bands, which pull its lower mark down to −11.0 eV, and can pull its centre too, which comes out at −3.08 eV, so neither is given as a value.", "Part of Al 3p lies far down, among the s bands, which pull its lower mark down to −12.9 eV, and can pull its centre too, which comes out at −6.22 eV, so neither is given as a value.", "The highest energy at which Ba 5p holds most of the states is −12.69 eV, with no empty range between that and the next filled states."]}, "run_times": {"this_property": ["Our DFT code, r²SCAN+rVV10 single point with density of states, 2 runs (14 atoms, 48 k-points, 504-point k-mesh for the density of states): 48 to 52 s each on 16 vCPUs (AMD EPYC).", "Of these, the runs added for the analysis of the shells (methods run: r²SCAN+rVV10) used 14 vCPU-minutes.", "Of these, the runs added for the analysis of the band edges (methods run: r²SCAN+rVV10) used 13 vCPU-minutes.", "A calculation may also rest on runs that weren't added for it."]}}